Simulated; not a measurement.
{"formula": "CsSrPSe4", "space_group": "P2_1/m", "property": "Bader charges", "method": {"name": "r²SCAN+rVV10, with Bader's analysis of the density", "program": "our DFT code", "known_error": "In our tests on over 100 crystals, our DFT code's and VASP's mean charges of an element differed by 0.01 e in the median, and by about 0.3 e at most, in perchlorates, where our DFT code's match a calculation with all the electrons."}, "notes": ["A Bader charge is not an oxidation state: in a salt it's usually smaller, and in an alloy it also counts how the atoms share the space.", "Our own script averages the atoms' charges, and gives any maximum of the density on a bond between two like atoms of a non-metal or metalloid to those atoms.", "The remaining notes are on the crystal's structure and ground state.", "The gap in r²SCAN+rVV10 is typically 20 to 30% too narrow, by our tests."], "values": {"mean_charges_e": {"Cs": 0.82, "Sr": 1.53, "P": 0.54, "Se": -0.72}, "mean_basin_volumes_Å3": {"Cs": 39.1, "Sr": 19.6, "P": 14.4, "Se": 36.9}}, "structure": {"cell": {"a": 6.743, "b": 7.106, "c": 9.806, "beta": 110.08}, "sites": [["Cs", "2e", 0.2097, 0.25, 0.422], ["Sr", "2e", 0.2729, 0.25, 0.9584], ["P", "2e", 0.6828, 0.25, 0.8105], ["Se", "2e", 0.8675, 0.25, 0.0455], ["Se", "2e", 0.8809, 0.25, 0.6741], ["Se", "4f", 0.4761, -0.0003, 0.7678]], "relaxed_in": "r²SCAN+rVV10", "starting_structure": "a calculated one from the Alexandria database"}, "ground_state": {"method": "r²SCAN+rVV10", "program": "our DFT code", "energy_above_hull_meV_per_atom": 0, "magnetic_order": "none"}, "run_times": {"this_property": ["Our DFT code, r²SCAN+rVV10 single point with Bader charges (14 atoms, 90 k-points): 16 s on 16 vCPUs (Intel Xeon)."]}}